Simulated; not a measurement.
{"material": "amorphous Hf₅₉Nb₂₃Al₁₈ oxide", "family": "amorphous high-κ oxides", "design": {"base": "Hf", "second": "Nb", "second_percent": 23, "third": "Al", "third_percent": 18, "fourth": null, "fourth_percent": 0, "nitrogen": 0}, "nominal_atomic_percent": {"Al": 5.95, "Hf": 19.5, "Nb": 7.6, "O": 66.94}, "method": "One cell of this glass, which learned potentials quenched from the melt and DFT then relaxed. One cell's values scatter about the glass's. Springs kept the hot anions from pairing. So fast a quench leaves more disorder than a real glass has, and the composition may really crystallise or unmix. VASP then calculated the cells in r²SCAN+rVV10 at one k-point, without spin. A cell counts as relaxed if no force is over 0.15 eV/Å. A learned potential proposes how the ions follow a strain or a field, and directions in which it slides are pinned. That can leave one cell's modulus a fifth too high. The moduli are Voigt's averages, an upper bound. Neighbours are counted within 1.32 times the cation's usual distance to its three nearest anions, and their means are over the cations. The mean bond length averages each kind of bond's median. The formation energy is from the elements' crystals and molecules, whose runs had their own cutoff and k-meshes, with no correction. The electrons' responses are plain r²SCAN's. The spectrum is of independent electrons on a finer mesh, with the empty bands raised by HSE06's shift. Tauc's line is fitted where α is 30,000 to 200,000 per cm, and no gap is given where it ends well below the cells' lowest transitions. The index is at 633 nm, from ε∞ in a finite field, with that spectrum's dispersion.", "check_against_measurements": {"summary": "Against measurements on dense films and bulk glasses of oxides and oxynitrides, this method's mean error, and its root-mean-square error in a change, were: density 1% low and 5% (45 cases); Young's modulus 18% low and 21% (29 cases); index 1% high and 3% (34 cases); dielectric constant κ 3% low and 37% (76 cases); Tauc gap 13% low and 23% (31 cases, and 1 with no value). Over amorphous materials of all sorts, they were 1% high and 2% for 50 bond lengths, and 1% high and 13% for 53 coordination numbers. No formation energy or thermal conductivity was compared.", "properties": {"density": {"bar": "met", "least_change_taken_as_resolved": "12%"}, "Young's modulus": {"bar": "missed, with an error in a change of 21% (23% among films), against a bar of 11% and 64% for predicting no change", "least_change_taken_as_resolved": "26%"}, "refractive index": {"bar": "missed, with an error in a change of 4.1% among films, against a bar of 3.5% and 19% for predicting no change", "least_change_taken_as_resolved": "7%"}, "dielectric constant κ": {"bar": "missed, with an error in a change of 37% (45% among films), against a bar of 15% and 90% for predicting no change", "least_change_taken_as_resolved": "57%"}, "Tauc gap": {"bar": "missed, with an error in a change of 23%, against a bar of 9% and 39% for predicting no change", "least_change_taken_as_resolved": "26%"}, "mean bond length": {"bar": "missed, with an error in a change of 2.7% among films, against a bar of 2% and 22% for predicting no change", "least_change_taken_as_resolved": "4%"}, "mean coordination number": {"bar": "missed, with an error in a change of 13% (15% among films), against a bar of 10% and 69% for predicting no change", "least_change_taken_as_resolved": "17%"}}}, "atoms_in_the_cell": {"Al": 6, "Hf": 20, "Nb": 8, "O": 69}, "density_g_per_cm3": 7.484, "youngs_modulus_gpa": 142.166, "mean_coordination": 6.147, "mean_bond_length_angstrom": 2.048, "formation_energy_ev_per_atom": -3.418, "static_dielectric_constant": 19.432, "refractive_index": 2.1, "tauc_gap_ev": 4.604, "bulk_modulus_gpa": 136.393, "shear_modulus_gpa": 53.596, "electronic_dielectric_constant": 4.258, "hse06_gap_between_levels_at_gamma_ev": 4.593, "failures": [], "structure_from_the_learned_potential": {"cubic_cell_side_angstrom": 10.749, "positions_angstrom": {"Al": [[5.052, 9.727, 4.419], [8.174, 0.556, 10.019], [6.522, 4.289, 9.633], [5.857, 1.831, 0.607], [2.493, 0.292, 4.975], [8.101, 1.925, 7.203]], "Hf": [[8.662, 6.321, 7.898], [1.075, 2.496, 7.386], [9.045, 3.987, 5.328], [0.197, 8.197, 2.326], [5.76, 3.66, 4.76], [1.428, 2.752, 3.628], [7.664, 6.297, 1.066], [7.561, 9.596, 6.925], [3.363, 10.512, 2.002], [7.225, 9.31, 1.899], [9.438, 8.558, 10.208], [5.325, 9.437, 9.781], [6.53, 6.817, 4.82], [1.175, 6.407, 8.012], [2.178, 8.464, 10.422], [3.838, 4.853, 7.057], [9.614, 3.512, 9.428], [3.03, 2.144, 10.202], [2.795, 7.953, 5.374], [4.116, 5.804, 10.353]], "Nb": [[1.257, 5.368, 0.845], [3.495, 5.111, 3.146], [10.714, 0.543, 1.026], [7.611, 1.04, 4.415], [8.829, 3.186, 1.778], [0.358, 9.467, 7.262], [0.225, 6.348, 4.612], [4.691, 1.297, 7.364]], "O": [[5.34, 5.0, 3.118], [2.858, 4.078, 10.595], [0.427, 7.339, 0.396], [5.999, 5.516, 0.227], [8.33, 6.813, 9.903], [2.641, 6.06, 4.505], [8.1, 4.158, 10.73], [7.707, 4.608, 8.291], [8.123, 0.017, 3.016], [2.068, 6.27, 9.869], [0.174, 4.26, 4.457], [1.78, 9.726, 5.979], [3.305, 9.662, 4.032], [5.527, 2.87, 9.99], [7.122, 2.446, 1.685], [10.325, 5.248, 8.634], [6.666, 9.991, 5.088], [3.49, 3.493, 4.183], [5.351, 9.959, 2.609], [8.669, 2.635, 3.763], [8.948, 7.962, 1.441], [9.646, 5.758, 6.102], [5.168, 5.463, 5.685], [7.479, 7.453, 6.51], [4.209, 1.542, 1.107], [1.774, 4.533, 7.193], [2.062, 4.052, 2.215], [5.91, 9.143, 7.964], [2.355, 1.007, 3.303], [10.171, 7.78, 8.385], [0.393, 9.797, 10.449], [8.615, 4.973, 2.276], [3.254, 6.148, 1.485], [6.905, 7.48, 2.876], [6.58, 8.396, 0.27], [4.866, 8.013, 4.984], [5.902, 1.719, 4.101], [8.847, 10.245, 0.568], [8.302, 1.951, 8.916], [0.717, 2.632, 9.343], [2.044, 8.93, 1.7], [4.833, 3.055, 6.505], [4.128, 7.716, 9.865], [1.263, 7.993, 4.005], [4.114, 0.298, 5.877], [3.621, 9.861, 0.103], [0.886, 7.296, 6.22], [10.673, 10.237, 2.502], [10.585, 4.291, 0.495], [1.715, 8.55, 8.456], [6.522, 0.303, 10.72], [9.744, 2.983, 7.057], [1.776, 1.029, 0.66], [9.367, 1.85, 0.268], [8.453, 9.905, 8.858], [3.163, 6.754, 7.104], [10.662, 2.223, 2.325], [4.943, 5.01, 8.675], [0.407, 0.482, 7.703], [6.513, 0.93, 7.401], [1.556, 1.783, 5.51], [0.643, 6.088, 2.508], [8.572, 0.647, 6.046], [4.291, 0.527, 9.029], [9.54, 9.174, 6.372], [9.629, 7.285, 3.906], [3.032, 2.373, 8.1], [7.429, 5.018, 4.669], [7.384, 2.9, 5.918]]}}, "structure_relaxed_by_dft": {"cubic_cell_side_angstrom": 10.737, "positions_angstrom": {"Al": [[5.048, 9.725, 4.414], [8.167, 0.56, 10.009], [6.515, 4.287, 9.62], [5.848, 1.829, 0.612], [2.493, 0.293, 4.962], [8.094, 1.928, 7.192]], "Hf": [[8.646, 6.319, 7.897], [1.072, 2.497, 7.375], [9.033, 3.998, 5.33], [0.189, 8.182, 2.33], [5.756, 3.653, 4.754], [1.424, 2.75, 3.635], [7.65, 6.299, 1.075], [7.565, 9.59, 6.907], [3.354, 10.497, 1.997], [7.218, 9.306, 1.893], [9.424, 8.545, 10.193], [5.311, 9.418, 9.769], [6.529, 6.825, 4.819], [1.171, 6.399, 8.01], [2.179, 8.446, 10.416], [3.826, 4.864, 7.022], [9.604, 3.506, 9.417], [3.019, 2.133, 10.187], [2.794, 7.955, 5.372], [4.113, 5.78, 10.344]], "Nb": [[1.255, 5.357, 0.844], [3.488, 5.11, 3.156], [10.697, 0.527, 1.037], [7.613, 1.051, 4.397], [8.832, 3.193, 1.772], [0.356, 9.455, 7.252], [0.233, 6.348, 4.63], [4.691, 1.293, 7.351]], "O": [[5.33, 4.946, 3.083], [2.842, 4.075, 10.589], [0.422, 7.314, 0.398], [5.999, 5.516, 0.217], [8.328, 6.8, 9.896], [2.606, 6.05, 4.531], [8.091, 4.146, 10.712], [7.685, 4.607, 8.268], [8.119, 0.022, 2.999], [2.067, 6.258, 9.856], [0.169, 4.249, 4.458], [1.787, 9.728, 5.978], [3.298, 9.647, 4.021], [5.516, 2.872, 9.984], [7.124, 2.437, 1.679], [10.309, 5.246, 8.638], [6.667, 9.973, 5.077], [3.471, 3.497, 4.217], [5.346, 9.946, 2.604], [8.666, 2.651, 3.761], [8.944, 7.96, 1.447], [9.652, 5.758, 6.118], [5.144, 5.468, 5.64], [7.477, 7.452, 6.511], [4.201, 1.537, 1.11], [1.765, 4.531, 7.175], [2.081, 4.034, 2.224], [5.908, 9.142, 7.95], [2.347, 1.006, 3.29], [10.153, 7.774, 8.371], [0.389, 9.772, 10.451], [8.625, 4.981, 2.276], [3.253, 6.139, 1.49], [6.894, 7.457, 2.863], [6.604, 8.392, 0.251], [4.86, 8.006, 4.973], [5.893, 1.717, 4.089], [8.834, 10.229, 0.564], [8.288, 1.951, 8.905], [0.719, 2.622, 9.335], [2.033, 8.921, 1.697], [4.831, 3.053, 6.51], [4.128, 7.699, 9.869], [1.259, 8.0, 4.007], [4.132, 0.292, 5.847], [3.603, 9.857, 0.089], [0.889, 7.316, 6.228], [10.642, 10.22, 2.523], [10.565, 4.259, 0.515], [1.705, 8.543, 8.456], [6.512, 0.3, 10.711], [9.732, 2.988, 7.051], [1.77, 1.023, 0.648], [9.361, 1.827, 0.262], [8.462, 9.908, 8.835], [3.159, 6.757, 7.113], [10.646, 2.22, 2.329], [4.927, 5.001, 8.651], [0.398, 0.491, 7.69], [6.517, 0.933, 7.384], [1.566, 1.776, 5.508], [0.664, 6.073, 2.514], [8.575, 0.66, 6.029], [4.294, 0.535, 9.021], [9.54, 9.162, 6.338], [9.617, 7.262, 3.905], [3.022, 2.353, 8.084], [7.416, 5.025, 4.675], [7.371, 2.89, 5.901]]}}, "run_times": ["melt and quench on the learned potential PET-MAD-S 1.6 (with VASP's single points, to correct its pressure), 6 runs (102 to 103 atoms): 7,420 to 8,593 s each on 4 vCPUs (AMD EPYC).", "r²SCAN+rVV10 relaxation in VASP, 6 runs (102 to 103 atoms): 278 to 763 s each on 16 vCPUs (AMD EPYC, Intel Xeon).", "r²SCAN response to a field in VASP, 4 runs (102 to 103 atoms): 1,855 to 2,307 s each on 16 vCPUs (AMD EPYC).", "r²SCAN+rVV10 force constants in VASP, 4 runs (102 to 103 atoms): 578 to 1,074 s each on 16 vCPUs (AMD EPYC, Intel Xeon).", "r²SCAN+rVV10 elastic constants in VASP, 6 runs (102 to 103 atoms): 913 to 1,462 s each on 16 vCPUs (AMD EPYC).", "HSE06 levels in VASP, 4 runs (102 to 103 atoms): 204 to 348 s each on 16 vCPUs (AMD EPYC).", "r²SCAN optical spectrum in VASP, 4 runs (102 to 103 atoms): 586 to 820 s each on 16 vCPUs (AMD EPYC)."]}